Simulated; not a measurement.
{"formula": "Sr2SnMoO6", "space_group": "P2_1/c", "property": "magnetic ground state among collinear orders", "method": {"name": "r²SCAN", "program": "dft", "known_error": "On insulators without a U in our tests, it told rightly whether a magnet has a net moment or is an antiferromagnet in 124 of 135, missed measured ordered moments by 0.4 μB on average, and gave an order to 9 of 22 that really have none. Its competing phases and elements may have used any of our builds. Put on one zero, their energies agreed within 0.13 meV per atom in nine of ten, but about one magnetic run in fifty ended in another state."}, "notes": ["The moments are spins alone, and a site's is that within a sphere whose radius is about 0.4 of its atom's shortest bond. That holds only a third to three quarters of a 4d or 5d ion's spin.", "A label such as O1 counts that element's sites, in the structure's order.", "The values with spin–orbit coupling rest on a further run, with no atom moved and the spins started along c. All the others leave it out."], "caution": "Some of these results are doubtful; see the notes after them.", "structure": {"cell": {"a": 5.68, "b": 5.662, "c": 9.911, "beta": 124.86}, "sites": [["Sr", "4e", 0.2544, 0.0223, 0.7501], ["Sn", "2a", 0, 0, 0], ["Mo", "2d", 0.5, 0, 0.5], ["O", "4e", 0.1793, 0.0136, 0.2466], ["O", "4e", 0.2651, 0.7207, 0.037], ["O", "4e", 0.3166, 0.2264, 0.0352]], "relaxed_in": "r²SCAN", "starting_structure": "a calculated one from the Alexandria database"}, "values": {"magnetic_order": "ferromagnetic", "kind_of_order_is_decided_in_this_method": false, "net_moment_μB_per_formula_unit": 2.0, "magnetisation_T": 0.18, "site_moments_μB": {"Mo": 1.06, "O1": 0.06}, "with_spin_orbit": {"sizes_of_spin_moments_μB": {"Mo": 1.06}, "net_spin_moment_μB_per_formula_unit": 2.0}, "without_it_on_the_same_k_points": {"sizes_of_spin_moments_μB": {"Mo": 1.06}, "net_spin_moment_μB_per_formula_unit": 2.0}, "list_of_orders": [{"order": "parallel spins", "energy_meV_per_magnetic_atom": 0}, {"order": "spins opposed in all of the Mo–Mo pairs at 5.66 Å, none at 5.68 Å and half at 5.71 Å", "energy_meV_per_magnetic_atom": 1.8}, {"order": "spins opposed in none of the Mo–Mo pairs at 5.66 Å, none at 5.68 Å and half at 5.71 Å", "energy_meV_per_magnetic_atom": 2.2}, {"order": "spins opposed in none of the Mo–Mo pairs at 5.66 Å, all at 5.68 Å and half at 5.71 Å", "energy_meV_per_magnetic_atom": 3.2}]}, "ground_state": {"method": "r²SCAN", "program": "dft", "energy_above_hull_meV_per_atom": 83}, "notes_on_the_results": {"notes": ["By their coarse meshes of k-points, the list's energies can be several meV off.", "The magnetic order is undecided, since the lowest states are too close to rank with confidence. One of them has opposed spins and no net moment, and the values are for another.", "This is the lowest state found from nine collinear starts. The list's distances and energies, per Mo, are from rougher runs with fewer k-points, on the structure relaxed from parallel spins. With the full k-points, and relaxed only where that promised a gain, the best other state of short period (spins opposed in none of the pairs at 5.66 Å, all at 5.68 Å and half at 5.71 Å) lies 3.2 meV per Mo higher. An order that turns over less often, as with two layers up and two down, or unevenly, as with one spin in four, lies closer to parallel spins, at +1.8 meV per Mo with the full k-points, but isn't counted as the best other state. At least one more order whose period is longer than the shortest in its direction lies closer too, and isn't counted either. The gap depends on the order: in r²SCAN and on the same k-points, another state, with opposed spins and no net moment, has a gap of 0.39 eV. The list leaves out further states, from +3.8 up.", "Without a U, the gap in r²SCAN of a compound with moments on an open d shell can be several times too narrow."]}}